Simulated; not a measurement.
{"property": "XPS core-level shifts at a defect", "host": "β-Si₃N₄", "formula": "Si3N4", "space_group": "P6_3/m", "defect": "Ge on a site of Si next to Ti on a site of Si", "symbol": "Ge_Si–Ti_Si(0)", "charge": 0, "series": ["Core-level shifts of Ge in β-Si₃N₄", "Core-level shifts of Ti in β-Si₃N₄", "Core-level shifts of the host's atoms around a guest on a site of Si next to Ti on a site of Si in β-Si₃N₄"], "method": "Every value is calculated by DFT, and not measured, in the plane-wave PAW program VASP 6.6.1. The cell has 168 sites, on a lattice from r²SCAN in our DFT code, with one mean-value k-point, a cutoff of 410 eV, a finer grid for the density than usual and the PAW files Ge_d_GW, N, Si_GW and Ti_sv. The start is the lowest state of this charge in an earlier search of many sites, shapes and spins, in r²SCAN and HSE06. Its relaxation is in the meta-GGA r²SCAN, as a closed shell. That state's bonds, charges and core levels are used to choose at most three atoms, within 5.5 Å of the defect. On that structure, r²SCAN, the screened hybrid HSE06 and the GGA PBEsol give each one's binding energy as the difference of two total energies (ΔSCF), without and with a whole core hole. Its electron leaves the cell, the valence electrons relax, and the atoms and the other core electrons are held. The hole has no spin, and there is no spin–orbit coupling. Such an energy holds a constant of the PAW file, so only its shift is given, from a reference in the same supercell. Our own code aligns each cell with the perfect one by its far atoms' core levels, and takes out the potential of a charged defect's images, as Kumagai and Oba's point charges (Phys. Rev. B 89, 195205) in the crystal's calculated static permittivity. Bader charges are from critic2, with the smooth valence density summed in the whole density's basins, so they can differ from all-electron ones. The warm-ups start from neutral atoms' density, which in a charged cell draws a harmless warning from VASP's mixer (BRMIX).", "definitions": "A positive shift is to a higher binding energy. It's that between two peaks of one sample, with one Fermi level, in the limit of few defects. A defect that moves the Fermi level also moves all the peaks together, which isn't counted. A charged defect's own potential is counted, with no screening by free carriers or by a nearby defect of the other sign. The initial-state part is from the Kohn–Sham core level in the ground state, and the screening part is the rest, which is negative where the electrons screen the hole better than at the reference. The final state is the one that an SCF with a closed shell reached, and there are no satellites, widths or intensities. Few atoms lie beside a dilute defect, so a shift doesn't show that its peak could be seen. A small v is a vacancy.", "lab_check": "This method missed its lab check, whose mark was a mean miss of 25%. On 36 shifts of a host's atom with one or two known bonds changed, r²SCAN's mean miss was 0.63 eV, or 56% of the measured shifts' mean size (59% in HSE06 and 52% in PBEsol). Of the 34 that were measured at 0.3 eV or more, it gave 33 the right sign and 1 almost no shift, but it gave the smaller shift of Si–H in silicon the wrong sign. All are lines of O, C, Si, Ge or As, so no metal's line was checked, and none was measured at a lone defect in a bulk crystal. They are of the same bond at a surface, at an interface or in a film, where its strain, screening and charge differ. Our shift was too large in 13 of the 14 where our defect was charged (mostly O–H), and too small in 15 of the 22 where it was neutral. On 6 shifts between two forms of a guest, mostly in heavily doped or implanted samples, r²SCAN's mean miss was 2.55 eV (89%), with every sign right. Most of that miss is from two shifts in SiO₂ between forms of opposite charge, which it made about 2.5 times too large.", "known_error": "In our tests in r²SCAN, a cell about twice as large moved 35 shifts at 16 charged defects by a mean 0.02 eV (1.5% of their mean size) and at most 0.08, and 12 shifts at 6 neutral ones by a mean 0.04 eV (6%) and at most 0.15, at a deep defect in silicon. A cutoff of 600 eV with harder PAW files for the light elements moved 20 shifts by a mean 0.01 eV (0.7%). Like atoms' core levels in the perfect cells differ by up to 0.04 eV, and mostly by under 0.01, so a shift of under 0.1 eV means little. Searching 61 defects again, with three times the random moves, found a lower state at 7 of their 183 stable charges (4%).", "lines": [{"line": "Ge 2p", "atom": "Ge1", "which": "the defect's own Ge", "neighbours_in_r²SCAN": "4 N at 1.82 to 1.83 Å", "Bader_charge_in_r²SCAN_e": 2.19, "against": "the line of Ge_Si(0) in the same crystal", "shift_eV": {"r²SCAN": -0.06, "HSE06": -0.05, "PBEsol": -0.05}, "agreement_between_methods": "The three methods agree that it's within 0.1 eV of zero. They span 0.01 eV.", "parts_in_r²SCAN_eV": {"initial_state": -0.02, "screening": -0.04}, "alignment_and_images_included_in_r²SCAN_eV": 0.02, "reference_sites_in_r²SCAN": [{"neighbours": "4 N at 1.82 Å", "Bader_charge_e": 2.19}]}, {"line": "Ti 2p", "atom": "Ti2", "which": "the defect's own Ti", "neighbours_in_r²SCAN": "4 N at 1.87 to 1.89 Å", "Bader_charge_in_r²SCAN_e": 2.05, "against": "the line of Ti_Si(0) in the same crystal", "shift_eV": {"r²SCAN": -0.05, "HSE06": -0.05, "PBEsol": -0.04}, "agreement_between_methods": "The three methods agree that it's within 0.1 eV of zero. They span 0.01 eV.", "parts_in_r²SCAN_eV": {"initial_state": -0.06, "screening": 0.01}, "alignment_and_images_included_in_r²SCAN_eV": -0.02, "reference_sites_in_r²SCAN": [{"neighbours": "4 N at 1.88 Å", "Bader_charge_e": 2.06}]}, {"line": "N 1s", "atom": "N3", "which": "the N whose bonds the defect changes most, or one of several such, which is on or near a site of its own, 1.8 Å from the nearest part of the defect", "neighbours_in_r²SCAN": "1 Si at 1.71 Å, 1 Ge at 1.82 Å and 1 Ti at 1.87 Å", "Bader_charge_in_r²SCAN_e": -1.83, "against": "the line of N on the same kind of site in the perfect crystal", "shift_eV": {"r²SCAN": -0.43, "HSE06": -0.4, "PBEsol": -0.38}, "shift_from_the_mean_line_of_all_its_sites_eV": {"r²SCAN": -0.33, "HSE06": -0.3, "PBEsol": -0.29}, "agreement_between_methods": "The three methods agree on the sign. They span 0.05 eV, or 12% of their mean size.", "parts_in_r²SCAN_eV": {"initial_state": 0.09, "screening": -0.52}, "alignment_and_images_included_in_r²SCAN_eV": 0.01, "reference_sites_in_r²SCAN": [{"is_this_atom's": true, "share": 0.75, "neighbours": "3 Si at 1.73 to 1.74 Å", "Bader_charge_e": -2.33, "shift_from_the_mean_eV": 0.1}, {"share": 0.25, "neighbours": "3 Si at 1.73 Å", "Bader_charge_e": -2.33, "shift_from_the_mean_eV": -0.3}]}], "structure_in_r²SCAN": {"shape": "One Ge lies on a 4-fold site of Si, with 4 N at 1.82 to 1.83 Å. One Ti lies on a 4-fold site of Si, with 4 N at 1.87 to 1.89 Å. Those two atoms are 3.17 Å apart.", "largest_force_eV_per_Å": 0.02, "triplet_above_the_closed_shell_at_this_structure_and_k_point_eV": 3.52, "nearest_and_most_shifted_atoms": {"columns": "atom, x, y and z (Å from the defect's middle), Bader charge (e), and initial-state shift (eV; Ge 2p, N 1s, Si 2p and Ti 2p) from its own site in the perfect crystal, or for one of the defect's own atoms from its reference", "rows": ["Ge1 0.137 -1.395 -0.742 +2.19 -0.02", "Ti2 -0.136 1.396 0.742 +2.05 -0.06", "N3 0.092 -0.460 0.814 -1.83 +0.09", "N4 1.580 -2.501 -0.733 -2.10 +0.13", "N5 -1.335 -2.471 -0.731 -2.12 +0.07", "N6 0.091 -0.402 -2.276 -2.10 +0.14", "N7 1.639 2.004 0.728 -2.07 -0.25", "N8 -0.999 1.800 2.360 -2.08 -0.38", "N9 -0.996 1.781 -0.893 -2.09 -0.36", "N10 0.105 4.306 0.730 -2.33 +0.30", "Si11 0.113 -1.400 -3.674 +3.11 -0.06", "Si12 -0.103 1.277 3.707 +3.12 -0.14", "Si13 0.117 -1.418 2.230 +3.11 -0.09", "Si14 1.746 3.704 0.731 +3.11 -0.03", "Si15 -0.099 1.313 -2.261 +3.12 -0.22", "Si16 3.129 -1.772 -0.729 +3.12 -0.04", "N17 -3.303 1.927 0.728 -2.33 +0.17"]}, "references": {"Ge_Si(0)": "One Ge lies on a 4-fold site of Si, with 4 N at 1.82 Å.", "Ti_Si(0)": "One Ti lies on a 4-fold site of Si, with 4 N at 1.88 Å."}, "primitive_cell_Å": ["0.0000 0.0000 -2.9061", "3.8027 -6.5865 0.0000", "-7.6055 0.0000 0.0000"], "supercell_matrix": [[0, 2, 1], [0, 1, -1], [-4, -1, 0]], "nearest_image_Å": 13.2}, "run_times": ["r²SCAN relaxation in VASP, with core levels and a triplet's single point, 3 runs (168 atoms): 635 to 1,026 s each on 16 vCPUs (AMD EPYC).", "r²SCAN relaxation of the perfect cell in VASP, with core levels (168 atoms): 312 s on 16 vCPUs (AMD EPYC).", "r²SCAN single point in VASP, and its Bader charges in critic2, 4 runs (168 atoms): 316 to 440 s each on 16 vCPUs (AMD EPYC, Intel Xeon).", "r²SCAN single points without a core hole and with each, in VASP, from a semilocal warm-up, 4 runs (168 atoms): 261 to 1,362 s each on 16 vCPUs (AMD EPYC, Intel Xeon).", "HSE06 single point without a core hole, in VASP, from a semilocal warm-up, 4 runs (168 atoms): 697 to 949 s each on 16 vCPUs (AMD EPYC, Intel Xeon).", "HSE06 single point with a core hole, in VASP, from a semilocal warm-up, 7 runs (168 atoms): 655 to 5,837 s each on 16 vCPUs (AMD EPYC, Intel Xeon).", "PBEsol single points without a core hole and with each, in VASP, from a semilocal warm-up, 4 runs (168 atoms): 326 to 676 s each on 16 vCPUs (AMD EPYC, Intel Xeon).", "PBEsol single point without a core hole, in VASP, from a semilocal warm-up (168 atoms): 283 s on 16 vCPUs (AMD EPYC)."]}